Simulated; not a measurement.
{"material": "Pmmn Ag₃Sn(100) on Fm-3m NiSi₂(111)", "family": "joints between two conductors", "design": {"substrate": "NiSi2", "film": "Ag3Sn", "fit": 1}, "method": "One abrupt interface between two stoichiometric slabs in vacuum, at 0 K, with the film strained to the substrate. Indices are on the axes of each space group's standard setting. Each crystal was relaxed beforehand in r²SCAN+rVV10 in VASP. The learned potential PET-MAD ranked its faces and endings, and with D3 chose the arrangement, and but for magnetic metals and some other magnets set the film's thinning and inner displacements and each slab's far face, which DFT holds as they are. r²SCAN+rVV10 in our DFT code (PAW, 480 eV, dipole correction) relaxed up to 6 Å on each side of the interface, and the same atoms of each slab alone, for up to three pairs of endings. The values are those of the pair with the highest work of separation less the cost of its two cuts, which is the potential's less what the bare slabs gain in DFT.", "check_against_measurements": {"summary": "The works were compared with published values for 30 pairs. The 6 pairs of solid elements, whose values rest on estimated surface energies, were 0.27 J/m² off (root mean square), but the 24 of a metal on a carbide, nitride or boride, mostly measured as liquid drops and then raised by 28% (the median by which the solid metals' calculated surface energies exceed their liquids' measured surface tensions), were 1.3 J/m² too high on average, and their differences hardly beat predicting none (1.15 against 1.26 J/m²). The work functions of 41 faces, nearly all of elements, were 0.31 eV off, and 0.11 eV too low on average. Works between other compounds, and the distance, are unchecked. About a fifth of the library was added after this comparison: most of its magnets, ordered alloys and semimetals, every crystal of over 24 atoms, and those with Pr, Nd or a noble gas.", "properties": {"work of separation": {"bar": "missed, with an error in a change of 1.18 J/m², against a bar of 0.45 and 1.44 for predicting no change", "least_change_taken_as_resolved": "1.45 J/m²"}, "contact potential": {"bar": "missed, with an error in a change of 0.41 eV, against a bar of 0.30 and 0.82 for predicting no change", "least_change_taken_as_resolved": "0.45 eV"}}}, "warnings": ["Nothing tests how far the two crystals would react in time, or whether this interface could be grown. Other faces, endings or oxygen contents can give very different values."], "substrate": {"formula": "NiSi2", "space_group": "Fm-3m", "lattice_lengths_A": [5.375, 5.375, 5.375], "face": "(111)", "cells_in_the_ending": 1, "outer_planes_before_relaxing": "Si, Ni at 0.8 Å, Si at 1.6 Å", "on_the_relaxed_bare_face": "each element's outermost atom lies at a depth of 0.0 Å for Si and 0.7 Å for Ni", "bare_work_function_eV": 4.66}, "film": {"formula": "Ag3Sn", "space_group": "Pmmn", "lattice_lengths_A": [4.764, 6.022, 5.165], "face": "(100)", "cells_in_the_ending": 1, "outer_planes_before_relaxing": "Ag₃Sn, Ag₃Sn at 2.4 Å", "on_the_relaxed_bare_face": "each element's outermost atom lies at a depth of 0.0 Å for Sn and 0.1 Å for Ag", "note": "The lattice lengths are the unstrained crystal's, and the bare levels the strained film's.", "bare_work_function_eV": 4.52}, "fit": "4 cells of Ag₃Sn(100) on 10 of NiSi₂(111), with [001] along [2-31], in 125.1 Å² and 200 atoms; the film is strained by +4.6% and −3.9% in the plane and −0.1% along its normal", "values": {"work_of_separation_J_per_m2": 1.69, "shortest_distance_across_A": 2.47, "contact_potential_eV": -0.14}, "standard_errors": {}, "definitions": {"work_of_separation_J_per_m2": "The energy to part the interface into two relaxed slabs, with the film still strained.", "shortest_distance_across_A": "The shortest distance between an atom of the substrate and one of the film.", "contact_potential_eV": "The film's work function less the substrate's, on the bare faces that join."}, "search": ["the learned potential PET-MAD, with D3's dispersion, relaxed 32 placings, and has a work of separation of 1.90 J/m² for this one", "NiSi₂ ends, before relaxing and in one cell of its face, in Si, Ni at 0.8 Å, Si at 1.6 Å", "Ag₃Sn ends, before relaxing and in one cell of its face, in Ag₃Sn, Ag₃Sn at 2.4 Å"], "other_endings": [], "bonding": "shortest distance across 2.47 Å (Ag–Si, the film's atom first); contacts within 1.17 times their covalent radii and 0.7 Å of both atoms' shortest: Ag–Si 12.0 per nm² at 2.47–2.94 Å, Sn–Si 3.2 per nm² at 2.57–2.88 Å, Ag–Ni 5.6 per nm² at 2.75–3.10 Å, Sn–Ni 0.8 per nm² at 2.79 Å", "structure": {"cell_A": [[-1.9, 9.874, 0.0], [-11.401, -6.582, 0.0], [0.0, 0.0, 35.84]], "symbols": "Si Ni Si Si Ni Si Si Ni Si Si Ni Si Si Ni Si Si Ni Si Si Ni Si Si Ni Si Si Ni Si Si Ni Si Si Ni Si Si Ni Si Si Ni Si Si Ni Si Si Ni Si Si Ni Si Si Ni Si Si Ni Si Si Ni Si Si Ni Si Si Ni Si Si Ni Si Si Ni Si Si Ni Si Si Ni Si Si Ni Si Si Ni Si Si Ni Si Si Ni Si Si Ni Si Si Ni Si Si Ni Si Si Ni Si Si Ni Si Si Ni Si Si Ni Si Si Ni Si Si Ni Si Si Ni Si Si Ni Si Ag Ag Ag Sn Ag Ag Ag Sn Ag Ag Ag Sn Ag Ag Ag Sn Ag Ag Ag Sn Ag Ag Ag Sn Ag Ag Ag Sn Ag Ag Ag Sn Ag Ag Ag Sn Ag Ag Ag Sn Ag Ag Ag Sn Ag Ag Ag Sn Ag Ag Ag Sn Ag Ag Ag Sn Ag Ag Ag Sn Ag Ag Ag Sn Ag Ag Ag Sn Ag Ag Ag Sn Ag Ag Ag Sn Ag Ag Ag Sn", "substrate_atoms": 120, "positions_from_the_learned_potential_A": [[-9.5, -1.09, 6.58], [-9.5, -3.29, 7.34], [-7.6, -2.19, 8.06], [-9.5, -3.29, 9.63], [-7.6, -2.19, 10.42], [-9.5, -1.1, 11.17], [-7.6, -2.2, 12.72], [-9.5, -1.1, 13.46], [-9.49, -3.3, 14.19], [-9.5, -1.11, 15.78], [-9.48, -3.32, 16.43], [-7.64, -2.22, 17.28], [-11.4, 2.2, 6.58], [-11.4, 0.0, 7.34], [-9.5, 1.1, 8.06], [-11.4, 0.0, 9.63], [-9.5, 1.1, 10.42], [-11.4, 2.2, 11.17], [-9.5, 1.1, 12.73], [-11.39, 2.19, 13.52], [-11.4, -0.01, 14.25], [-11.37, 2.17, 15.89], [-11.39, -0.06, 16.52], [-9.5, 1.04, 17.34], [-5.7, -1.09, 6.58], [-5.7, -3.29, 7.34], [-3.8, -2.19, 8.06], [-5.7, -3.29, 9.63], [-3.8, -2.19, 10.42], [-5.7, -1.1, 11.17], [-3.8, -2.19, 12.73], [-5.71, -1.09, 13.48], [-5.7, -3.29, 14.22], [-5.72, -1.09, 15.81], [-5.72, -3.28, 16.49], [-3.84, -2.16, 17.28], [-7.6, 2.2, 6.58], [-7.6, 0.0, 7.34], [-5.7, 1.1, 8.06], [-7.6, 0.0, 9.63], [-5.7, 1.1, 10.42], [-7.6, 2.2, 11.17], [-5.7, 1.1, 12.73], [-7.6, 2.19, 13.51], [-7.61, -0.0, 14.24], [-7.59, 2.18, 15.88], [-7.62, -0.04, 16.51], [-5.74, 1.09, 17.33], [-7.6, -4.38, 6.58], [-9.5, 3.3, 7.34], [-7.6, 4.39, 8.06], [-9.5, 3.29, 9.63], [-7.6, 4.39, 10.42], [-7.6, -4.39, 11.17], [-7.59, 4.38, 12.73], [-9.49, 5.47, 13.47], [-9.49, 3.29, 14.28], [-9.48, 5.46, 15.8], [-9.46, 3.28, 16.58], [-7.57, 4.43, 17.35], [-3.8, 2.2, 6.58], [-3.8, 0.0, 7.34], [-1.9, 1.1, 8.06], [-3.8, 0.0, 9.63], [-1.9, 1.1, 10.42], [-3.8, 2.2, 11.17], [-1.91, 1.1, 12.73], [-3.81, 2.2, 13.51], [-3.82, 0.01, 14.26], [-3.81, 2.22, 15.89], [-3.84, 0.02, 16.54], [-1.9, 1.08, 17.33], [-5.7, 5.49, 6.58], [-5.7, 3.3, 7.34], [-3.8, 4.39, 8.06], [-5.7, 3.29, 9.63], [-3.8, 4.39, 10.42], [-5.7, 5.49, 11.17], [-3.8, 4.39, 12.73], [-5.7, 5.49, 13.49], [-5.7, 3.3, 14.28], [-5.7, 5.5, 15.84], [-5.69, 3.33, 16.58], [-3.79, 4.41, 17.37], [-11.4, -4.38, 6.58], [-0.0, 0.0, 7.34], [-9.5, -5.48, 8.06], [-0.0, 0.0, 9.63], [-9.5, -5.48, 10.42], [-11.4, -4.39, 11.17], [-11.4, 4.38, 12.73], [-11.41, -4.39, 13.48], [-13.3, 3.29, 14.25], [-11.4, -4.41, 15.82], [-13.27, 3.3, 16.53], [-11.35, 4.42, 17.3], [-1.9, 5.49, 6.58], [-1.9, 3.3, 7.34], [-11.4, -2.19, 8.06], [-1.9, 3.29, 9.63], [-11.4, -2.19, 10.42], [-1.9, 5.49, 11.17], [-11.41, -2.19, 12.73], [-1.91, 5.49, 13.51], [-1.9, 3.28, 14.25], [-1.92, 5.47, 15.87], [-1.89, 3.27, 16.53], [-11.34, -2.27, 17.25], [-1.9, -1.09, 6.58], [-3.8, 6.59, 7.34], [-1.9, 7.68, 8.06], [-3.8, 6.58, 9.63], [-1.9, 7.68, 10.42], [-1.9, -1.1, 11.17], [-1.9, 7.68, 12.74], [-1.91, -1.09, 13.5], [-3.8, 6.59, 14.26], [-1.91, -1.07, 15.85], [-3.83, 6.61, 16.55], [-1.89, 7.67, 17.24], [-3.71, 2.24, 28.97], [-1.7, 0.01, 28.98], [-4.85, -0.42, 29.0], [-6.81, 1.82, 29.26], [-6.25, -1.38, 26.65], [-2.02, 1.73, 26.66], [-5.23, 1.31, 26.67], [-3.19, -0.91, 26.64], [-3.72, 2.27, 24.26], [-1.75, 0.03, 24.26], [-4.83, -0.38, 24.26], [-6.82, 1.85, 24.26], [-6.23, -1.34, 21.59], [-2.06, 1.76, 21.97], [-5.05, 1.19, 21.93], [-3.18, -0.99, 21.86], [-3.67, 2.27, 19.63], [-1.68, 0.07, 19.63], [-4.45, -0.41, 19.21], [-6.69, 1.74, 19.72], [-8.94, -3.52, 28.97], [-8.82, 4.12, 28.98], [-11.98, 3.69, 29.0], [-0.63, 2.65, 29.26], [-1.97, 9.31, 26.65], [-7.25, -4.03, 26.66], [-10.45, -4.45, 26.67], [-10.31, 3.2, 26.64], [-8.95, -3.49, 24.26], [-8.88, 4.14, 24.26], [-11.96, 3.74, 24.26], [-0.64, 2.67, 24.26], [-2.0, 9.43, 21.98], [-7.31, -3.98, 21.76], [-10.37, -4.38, 21.88], [-10.3, 3.26, 21.91], [-9.22, -3.35, 19.1], [-9.29, 4.2, 19.25], [-12.15, 3.83, 19.56], [-0.77, 2.85, 19.49], [-4.66, 7.17, 28.97], [-2.65, 4.95, 28.98], [-5.8, 4.51, 29.0], [-5.86, -3.11, 29.26], [-7.2, 3.55, 26.65], [-2.97, 6.67, 26.66], [-6.18, 6.24, 26.67], [-4.14, 4.03, 26.64], [-4.67, 7.21, 24.26], [-2.7, 4.97, 24.26], [-5.78, 4.56, 24.26], [-5.87, -3.09, 24.26], [-7.32, 3.64, 21.82], [-3.12, 6.63, 21.95], [-6.15, 6.2, 21.77], [-4.26, 3.98, 21.95], [-4.53, 7.09, 19.37], [-2.77, 4.93, 19.66], [-5.71, 4.35, 19.29], [-5.79, -3.19, 19.24], [-9.89, 1.41, 28.97], [-7.87, -0.81, 28.98], [-11.03, -1.25, 29.0], [-1.58, 7.58, 29.26], [-1.02, 4.38, 26.65], [-8.2, 0.91, 26.66], [-11.4, 0.48, 26.67], [-9.36, -1.73, 26.64], [-9.9, 1.45, 24.26], [-7.93, -0.79, 24.26], [-11.01, -1.2, 24.26], [-1.59, 7.61, 24.26], [-1.03, 4.46, 21.91], [-8.18, 0.82, 21.95], [-11.23, 0.44, 21.95], [-9.3, -1.77, 21.72], [-9.87, 1.56, 19.72], [-8.06, -0.68, 19.24], [-11.04, -0.92, 19.34], [-1.6, 7.66, 19.79]], "relaxed_positions_A": [[-9.5, -1.09, 6.58], [-9.5, -3.29, 7.34], [-7.6, -2.19, 8.06], [-9.5, -3.29, 9.63], [-7.6, -2.19, 10.42], [-9.5, -1.1, 11.17], [-7.6, -2.2, 12.72], [-9.5, -1.1, 13.47], [-9.49, -3.31, 14.23], [-9.49, -1.13, 15.8], [-9.48, -3.33, 16.46], [-7.64, -2.22, 17.32], [-11.4, 2.2, 6.58], [-11.4, 0.0, 7.34], [-9.5, 1.1, 8.06], [-11.4, 0.0, 9.63], [-9.5, 1.1, 10.42], [-11.4, 2.2, 11.17], [-9.49, 1.1, 12.73], [-11.39, 2.19, 13.52], [-11.4, -0.02, 14.27], [-11.37, 2.16, 15.9], [-11.38, -0.06, 16.52], [-9.51, 1.04, 17.35], [-5.7, -1.09, 6.58], [-5.7, -3.29, 7.34], [-3.8, -2.19, 8.06], [-5.7, -3.29, 9.63], [-3.8, -2.19, 10.42], [-5.7, -1.1, 11.17], [-3.8, -2.2, 12.73], [-5.71, -1.1, 13.48], [-5.71, -3.3, 14.26], [-5.73, -1.11, 15.83], [-5.72, -3.29, 16.52], [-3.81, -2.19, 17.32], [-7.6, 2.2, 6.58], [-7.6, 0.0, 7.34], [-5.7, 1.1, 8.06], [-7.6, 0.0, 9.63], [-5.7, 1.1, 10.42], [-7.6, 2.2, 11.17], [-5.7, 1.1, 12.74], [-7.6, 2.18, 13.53], [-7.61, -0.02, 14.28], [-7.6, 2.17, 15.9], [-7.62, -0.04, 16.55], [-5.74, 1.08, 17.35], [-7.6, -4.38, 6.58], [-9.5, 3.3, 7.34], [-7.6, 4.39, 8.06], [-9.5, 3.29, 9.63], [-7.6, 4.39, 10.42], [-7.6, -4.39, 11.17], [-7.59, 4.37, 12.73], [-9.49, 5.46, 13.48], [-9.49, 3.28, 14.31], [-9.48, 5.45, 15.82], [-9.47, 3.28, 16.6], [-7.59, 4.42, 17.38], [-3.8, 2.2, 6.58], [-3.8, 0.0, 7.34], [-1.9, 1.1, 8.06], [-3.8, 0.0, 9.63], [-1.9, 1.1, 10.42], [-3.8, 2.2, 11.17], [-1.91, 1.1, 12.74], [-3.81, 2.2, 13.53], [-3.82, -0.0, 14.29], [-3.8, 2.2, 15.92], [-3.84, -0.01, 16.56], [-1.89, 1.04, 17.35], [-5.7, 5.49, 6.58], [-5.7, 3.3, 7.34], [-3.8, 4.39, 8.06], [-5.7, 3.29, 9.63], [-3.8, 4.39, 10.42], [-5.7, 5.49, 11.17], [-3.8, 4.38, 12.74], [-5.7, 5.48, 13.5], [-5.71, 3.29, 14.32], [-5.71, 5.48, 15.85], [-5.7, 3.31, 16.6], [-3.78, 4.38, 17.41], [-11.4, -4.38, 6.58], [-0.0, 0.0, 7.34], [-9.5, -5.48, 8.06], [-0.0, 0.0, 9.63], [-9.5, -5.48, 10.42], [-11.4, -4.39, 11.17], [-11.4, 4.37, 12.73], [-11.41, -4.39, 13.49], [-13.3, 3.29, 14.27], [-11.39, -4.43, 15.83], [-13.28, 3.27, 16.52], [-11.37, 4.39, 17.32], [-1.9, 5.49, 6.58], [-1.9, 3.3, 7.34], [-11.4, -2.19, 8.06], [-1.9, 3.29, 9.63], [-11.4, -2.19, 10.42], [-1.9, 5.49, 11.17], [-11.41, -2.2, 12.73], [-1.91, 5.48, 13.52], [-1.9, 3.28, 14.3], [-1.91, 5.44, 15.9], [-1.87, 3.24, 16.58], [-11.34, -2.25, 17.28], [-1.9, -1.09, 6.58], [-3.8, 6.59, 7.34], [-1.9, 7.68, 8.06], [-3.8, 6.58, 9.63], [-1.9, 7.68, 10.42], [-1.9, -1.1, 11.17], [-1.9, 7.68, 12.75], [-1.91, -1.1, 13.51], [-3.81, 6.57, 14.29], [-1.91, -1.11, 15.87], [-3.82, 6.56, 16.56], [-1.88, 7.65, 17.24], [-3.73, 2.27, 29.05], [-1.72, 0.04, 29.06], [-4.87, -0.39, 29.08], [-6.83, 1.85, 29.34], [-6.27, -1.35, 26.73], [-2.04, 1.76, 26.73], [-5.24, 1.33, 26.74], [-3.21, -0.88, 26.72], [-3.74, 2.3, 24.34], [-1.77, 0.06, 24.34], [-4.85, -0.35, 24.34], [-6.83, 1.88, 24.34], [-6.27, -1.32, 21.73], [-2.07, 1.75, 22.03], [-5.06, 1.21, 21.99], [-3.19, -0.97, 21.95], [-3.7, 2.3, 19.73], [-1.73, 0.08, 19.69], [-4.54, -0.38, 19.3], [-6.69, 1.76, 19.77], [-8.96, -3.49, 29.05], [-8.84, 4.15, 29.06], [-11.99, 3.72, 29.08], [-0.65, 2.68, 29.34], [-1.99, 9.34, 26.73], [-7.27, -4.0, 26.73], [-10.47, -4.42, 26.74], [-10.33, 3.23, 26.72], [-8.97, -3.46, 24.34], [-8.9, 4.17, 24.34], [-11.98, 3.77, 24.34], [-0.66, 2.7, 24.34], [-1.99, 9.44, 22.04], [-7.33, -3.99, 21.83], [-10.38, -4.36, 21.93], [-10.3, 3.25, 21.98], [-9.24, -3.34, 19.21], [-9.26, 4.21, 19.36], [-12.16, 3.87, 19.62], [-0.85, 2.87, 19.5], [-4.68, 7.2, 29.05], [-2.67, 4.98, 29.06], [-5.82, 4.54, 29.08], [-5.88, -3.08, 29.34], [-7.22, 3.58, 26.73], [-2.99, 6.7, 26.73], [-6.19, 6.27, 26.74], [-4.16, 4.05, 26.72], [-4.69, 7.24, 24.34], [-2.72, 5.0, 24.34], [-5.8, 4.59, 24.34], [-5.88, -3.06, 24.34], [-7.31, 3.66, 21.9], [-3.09, 6.67, 22.01], [-6.19, 6.24, 21.87], [-4.27, 4.03, 22.01], [-4.59, 7.13, 19.5], [-2.76, 5.0, 19.71], [-5.72, 4.4, 19.37], [-5.8, -3.2, 19.31], [-9.91, 1.44, 29.05], [-7.89, -0.78, 29.06], [-11.04, -1.22, 29.08], [-1.6, 7.61, 29.34], [-1.04, 4.41, 26.73], [-8.22, 0.94, 26.73], [-11.42, 0.51, 26.74], [-9.38, -1.7, 26.72], [-9.92, 1.48, 24.34], [-7.95, -0.76, 24.34], [-11.03, -1.17, 24.34], [-1.61, 7.64, 24.34], [-1.04, 4.45, 21.99], [-8.19, 0.86, 21.99], [-11.27, 0.46, 22.0], [-9.32, -1.74, 21.81], [-9.91, 1.54, 19.74], [-8.05, -0.68, 19.34], [-11.11, -0.98, 19.46], [-1.65, 7.73, 19.8]], "largest_force_eV_per_A": 0.03}, "run_times": ["structure search with the learned potential PET-MAD and D3 (200 atoms): 250 s on 16 vCPUs (AMD EPYC).", "r²SCAN+rVV10 relaxation of a slab in our DFT code, 3 runs (80 to 200 atoms): 83 to 788 s each on 16 vCPUs (AMD EPYC).", "r²SCAN+rVV10 single point of a slab in our DFT code (200 atoms): 474 s on 60 vCPUs (Intel Xeon).", "r²SCAN+rVV10 single point of a slab in our DFT code, 2 runs (80 to 120 atoms): 85 to 158 s each on 16 vCPUs (AMD EPYC)."]}